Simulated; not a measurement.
{"formula": "LaAg3", "space_group": "Cmcm", "property": "electron–phonon coupling and superconductivity", "method": {"name": "An attempt at harmonic phonons and their coupling to the electrons by linear response in r²SCAN, without spin–orbit coupling", "program": "dft", "known_error": "In our tests, several metals that have been made had an imaginary phonon in PBEsol, and of the 48 that didn't, three had one in r²SCAN."}, "structure": {"cell": {"a": 4.608, "b": 10.595, "c": 7.4}, "sites": [["La", "4c", 0, 0.0844, 0.25], ["Ag", "4c", 0, 0.7917, 0.25], ["Ag", "8f", 0, 0.3726, 0.0574]], "relaxed_in": "r²SCAN", "starting_structure": "a calculated one from the Open Quantum Materials Database"}, "values": {"electron_phonon_coupling_lambda": null, "superconducting_temperature_K": null}, "ground_state": {"method": "r²SCAN", "program": "dft", "energy_above_hull_meV_per_atom": 7, "magnetic_order": "none"}, "notes_on_the_results": {"notes": ["No value is given. In r²SCAN it has an imaginary harmonic phonon, of 2.3i meV at q = (0.33, 1, 0) in the reciprocal axes of the cell that is given. The crystal may distort, or be held by its atoms' own motion, or the functional may be wrong. A mode this small can also come from too few k-points. In that phonon, Ag has 82% of the atoms' mean square displacement and La 18%. That displacement is 51% along c, 35% along b and 14% along a. Of the mean square motion between Ag and its nearest neighbours (Ag and La), 1% is along the bonds and the rest across them. The interpolated phonons have a larger imaginary one, of 2.8i meV, which may be a real instability or the interpolation's fault."]}, "run_times": {"this_property": ["r²SCAN single point, 2 runs (8 atoms): 10 s (75 k-points) and 57 s (540 k-points) on 4 vCPUs (Intel Xeon).", "r²SCAN relaxation (8 atoms, 240 k-points, 2 steps): 10 s on 16 vCPUs (Intel Xeon).", "r²SCAN DFPT electron–phonon coupling with its ground state, Boltzmann resistivity and Eliashberg equations, completed despite an imaginary phonon (8 atoms, 324 k-points, 12-point q-mesh, 6,144-point fine k- and q-mesh): 71 min on 60 vCPUs (Intel Xeon).", "Together these used 71 vCPU-hours."]}}